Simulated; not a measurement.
{"formula": "Ag3GaAl6", "space_group": "P-3m1", "property": "Bader charges", "method": {"name": "r²SCAN, with Bader's analysis of the density", "program": "our DFT code", "known_error": "In our tests on over 100 crystals, our DFT code's and VASP's mean charges of an element differed by 0.01 e in the median, and by about 0.3 e at most, in perchlorates, where our DFT code's match a calculation with all the electrons."}, "notes": ["Sites are numbered by element in the order of the structure's list, and are given only where an element's atoms differ by 0.05 e or more.", "A Bader charge is not an oxidation state: in a salt it's usually smaller, and in an alloy it also counts how the atoms share the space.", "Our own script averages the atoms' charges, and gives any maximum of the density on a bond between two like atoms of a non-metal or metalloid to those atoms.", "Electrons between the atoms, as in an electride, count as an atom's unless the density has a maximum there."], "structure": {"cell": {"a": 2.917, "c": 22.348}, "sites": [["Ag", "1a", 0, 0, 0], ["Ag", "2c", 0, 0, 0.2966], ["Ga", "1b", 0, 0, 0.5], ["Al", "2d", "1/3", "2/3", 0.0985], ["Al", "2d", "1/3", "2/3", 0.3983], ["Al", "2d", "1/3", "2/3", 0.8021]], "relaxed_in": "r²SCAN", "starting_structure": "a calculated one from the Alexandria database"}, "values": {"mean_charges_e": {"Ag": -0.7, "Ga": -0.4, "Al": 0.42}, "charges_of_unlike_sites_e": {"Ag1": -0.79, "Ag2": -0.66, "Al1": 0.39, "Al2": 0.48, "Al3": 0.39}, "mean_basin_volumes_Å3": {"Ag": 19.7, "Ga": 18.5, "Al": 14.5}}, "ground_state": {"method": "r²SCAN", "program": "our DFT code", "energy_above_hull_meV_per_atom": 44, "magnetic_order": "none"}, "run_times": {"this_property": ["Our DFT code, r²SCAN single point with Bader charges (10 atoms, 867 k-points): 33 s on 4 vCPUs (AMD EPYC)."]}}